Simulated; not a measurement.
{"formula": "HfNi3Zn9", "space_group": "C2/m", "property": "relaxed structure and formation energy", "method": {"name": "r²SCAN", "program": "dft", "known_error": "On alloys and other crystals with few anions or none in our tests, it missed measured formation enthalpies by 0.05 eV per atom and volumes by 1.5% on average. Its competing phases and elements may have used any of our builds. Put on one zero, their energies agreed within 0.13 meV per atom in nine of ten, but about one magnetic run in fifty ended in another state."}, "notes": ["A learned potential took the relaxation's first steps, and DFT finished it. No distortion of lower symmetry was looked for, except any that an order of spins or orbitals brings, so the crystal may be unstable against one.", "The values with spin–orbit coupling rest on a further run, with no atom moved. All the others leave it out.", "The hull is built from a list of measured and predicted phases of these elements, in the same method. Most of those were relaxed by a learned potential and then loosely by DFT, which in a few left the potential's cell as it was.", "In our tests the cohesive energies of 22 transition metals missed by 0.4 eV per atom on average, and a compound carries its elements' errors in proportion.", "The states at the Fermi level are averaged over about 0.1 eV.", "A label such as Ni1 counts that element's sites, in the structure's order.", "The formation energy is relative to hcp Hf, ferromagnetic fcc Ni and hcp Zn.", "Our list of phases has no other structure of this formula, so none was compared."], "values": {"formation_energy_eV_per_atom": -0.227, "energy_above_hull_meV_per_atom": 20, "cohesive_energy_eV_per_atom": 2.81, "band_gap_eV": 0.0, "states_at_fermi_level_per_eV_per_atom": 0.35, "unenhanced_sommerfeld_coefficient_mJ_per_K2_per_mol_of_atoms": 0.84, "density_g_per_cm3": 8.94, "volume_Å3_per_atom": 13.47, "magnetic_order": "none", "formation_energy_with_spin_orbit_eV_per_atom": -0.226, "band_gap_with_spin_orbit_eV": 0.0, "states_at_fermi_level_with_spin_orbit_per_eV_per_atom": 0.35, "dimensions_of_bonding": 3, "is_polar": false, "nearest_neighbours_Å": {"Ni–Zn": 2.42, "Hf–Zn": 2.9}, "neighbours": {"Hf": "14 Zn at 2.90 to 3.25 Å and 6 Ni at 3.22 Å", "Ni1": "10 Zn (2 at 2.46, 4 at 2.49 and 4 at 2.57 Å) and 2 Hf at 3.22 Å [icosahedron]", "Ni2": "8 Zn at 2.42 to 2.55 Å, 2 Ni at 2.46 Å and 2 Hf at 3.22 Å [icosahedron]", "Zn1": "2 Ni at 2.46 Å, 8 Zn (4 at 2.48 and 4 at 2.64 Å) and 2 Hf at 3.25 Å [icosahedron]", "Zn2": "3 Ni (1 at 2.42, 1 at 2.45 and 1 at 2.49 Å), 7 Zn at 2.48 to 2.82 Å and 2 Hf at 3.03 and 3.07 Å [distorted icosahedron]", "Zn3": "3 Ni (1 at 2.50, 1 at 2.55 and 1 at 2.57 Å), 9 Zn at 2.62 to 3.04 Å and 1 Hf at 2.90 Å"}, "lowest_mixture_of_other_formulas": [{"formula": "Ni16Zn53", "space_group": "Cmce", "share_of_atoms": 0.531, "formation_energy_eV_per_atom": -0.201, "structure_is_from": "the Materials Project"}, {"formula": "Hf2Ni2Zn3", "space_group": "C2/m", "share_of_atoms": 0.269, "formation_energy_eV_per_atom": -0.396, "structure_is_by_analogy": true}, {"formula": "Ni2Zn11", "space_group": "I-43m", "share_of_atoms": 0.2, "formation_energy_eV_per_atom": -0.168, "structure_is_from": "the Materials Project"}], "energy_above_that_mixture_meV_per_atom": 20}, "structure": {"cell": {"a": 4.911, "b": 11.899, "c": 6.449, "beta": 111.65}, "sites": [["Hf", "2a", 0, 0, 0], ["Ni", "2c", 0, 0, 0.5], ["Ni", "4e", 0.25, 0.25, 0], ["Zn", "2d", 0, 0.5, 0.5], ["Zn", "8j", 0.1083, 0.3911, 0.2113], ["Zn", "8j", 0.1541, 0.1746, 0.3364]], "relaxed_in": "r²SCAN", "before_relaxation": {"source": "a calculated one from the Alexandria database", "space_group": "C2/m", "cell": {"a": 4.977, "b": 12.093, "c": 6.539, "beta": 111.61}, "sites": [["Hf", "2a", 0, 0, 0], ["Ni", "2c", 0, 0, 0.5], ["Ni", "4e", 0.25, 0.25, 0], ["Zn", "2d", 0, 0.5, 0.5], ["Zn", "8j", 0.1084, 0.3917, 0.21], ["Zn", "8j", 0.1539, 0.1739, 0.3348]]}}, "notes_on_the_results": {"notes": ["No lower state came from starting with parallel or opposed spins."]}, "run_times": {"relaxation_and_ground_state": ["The learned potential PET-OMat, first guess at the structure, which DFT may not use (13 atoms): 13 s on 4 vCPUs (AMD EPYC).", "r²SCAN single point, 4 runs (13 atoms): from 15 s (240 k-points, light settings) to 20 s (48 k-points, spin-polarised) on 4 vCPUs (AMD EPYC), summing to 72 s.", "r²SCAN single point, 9 runs: from 11 s (13 atoms, 240 k-points, spin-polarised, light settings) to 73 s (26 atoms, 120 k-points, spin-polarised, light settings) on 16 vCPUs (AMD EPYC), summing to 3.8 min.", "r²SCAN relaxation (13 atoms, 240 k-points, 5 steps): 15 s on 16 vCPUs (AMD EPYC).", "r²SCAN single point with band energies (13 atoms, 324 k-points, bands at 410 k-points): 33 s on 16 vCPUs (AMD EPYC).", "r²SCAN single point with density of states (13 atoms, 108 k-points, 864-point k-mesh for the density of states): 19 s on 16 vCPUs (AMD EPYC).", "r²SCAN+SOC single point with density of states (13 atoms, 108 k-points, 864-point k-mesh for the density of states): 70 s on 16 vCPUs (AMD EPYC).", "Together these used 1.7 vCPU-hours."]}}